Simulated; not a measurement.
{"material": "amorphous SiO₂/largely crystalline HfO₂ with an oxide layer of 50% Ca and 50% Pb", "family": "dipole layers between amorphous silica and largely crystalline hafnia", "design": {"dopant": "Ca", "codopant": "Pb", "share": 50}, "added_cations_1e14_per_cm2": {"Ca": 3.63, "Pb": 3.63}, "method": "Learned potentials made this structure. NEP89 quenched the two films, and PET-MAD relaxed them, and then, with every mass set to 25 u, melted the middle of the stack at 5000 K, held it at 3200 K for 4.5 ps, cooled it to 1400 K in 9 ps and then to 100 K, and relaxed it. r²SCAN at 500 eV (PAW, Γ point, dipole correction) then relaxed it for up to 12 steps, towards 0.12 eV/Å. Atoms tagged 0 stayed where the potentials put them, and those tagged 2 moved as one body. The undoped stacks' and crystalline oxides' values were calculated beforehand in the DFT code, with the same PAW files. A threshold shift is the vacuum step of a blank, which is the same stack with a layer of HfO₂, less this stack's.", "check_against_measurements": "This method missed its check: for six elements, differences between mean shifts were 0.32 V off, where 0.25 was allowed and predicting no change gives 0.44. That supports a large change's direction, and not its size. The other quantities are unchecked. No measured shift was compared for Ca. No measured shift was compared for Pb.", "limits": "There is no silicon channel, gate metal or fixed charge, and the layer was put at the interface by hand. The potentials have no explicit long-range electrostatics. PET-MAD's energies favour large dipoles more than r²SCAN's do, so it probably exaggerates differences between layers. The slab's free faces can set its gap. The melt's height is fixed by an assumed volume for each oxide, which the added thickness mostly repeats.", "note": "This is one small glass. Its step scatters from glass to glass by 0.6 to 1.2 V, depending on the layer, so only the mean of many is a prediction. A state's shares are as the DFT code divides it among the atoms, and another division would give other shares.", "zero_of_the_shifts": "The blank only adds HfO₂ to HfO₂, which should shift nothing, yet its vacuum step lies 0.26 ± 0.05 V from that of the stack with no layer, for an unknown cause. So the zero of these shifts is unsure by about that much, and those from the blank were mostly more negative than the measured ones.", "threshold_shift_of_all_cells_V": {"mean": -0.841, "standard_error": 0.073, "cells": 128, "mean_from_the_stack_with_no_layer": -0.576}, "r2SCAN": {"vacuum_step_hafnia_less_silica_eV": -0.372, "slab_gap_eV": 3.92, "highest_filled_state_shares": {"Si": 0.0, "O": 0.95, "Hf": 0.05, "Ca": 0.0, "Pb": 0.0}, "lowest_empty_state_shares": {"Si": 0.02, "O": 0.42, "Hf": 0.09, "Ca": 0.02, "Pb": 0.46}, "threshold_shift_V": -0.869, "largest_force_left_eV_per_angstrom": 0.053, "dopants": {"Ca": {"effective_coordination_number": 4.8, "oxygen_bond_angstrom": 2.332, "share_of_its_oxygens_on_Si": 0.79, "share_of_its_oxygens_on_Hf": 0.37}, "Pb": {"effective_coordination_number": 3.69, "oxygen_bond_angstrom": 2.389, "share_of_its_oxygens_on_Si": 0.56, "share_of_its_oxygens_on_Hf": 0.56}}, "Si_O_Si_bridges": 41, "oxygens_on_one_Si": 14, "O_O_bonds": 0}, "structure_from_the_learned_potentials": {"cell_angstrom": [10.5, 10.5, 29.0], "elements": "Si Si O O O O Si Si O Si Si Si O O Si O O O O O Si Si Si O Si Si O O Si Si O Si O O O O O Si Si O O O O O O O O O O O Si O Si O O O Si O O O Si O O O O O O O O Si Si O O O O O Hf Hf Hf O O O Hf O O O O O Hf O Hf O Hf O O O O Hf O O Hf O Hf Hf Hf O O Hf Hf O Hf O O O O O Hf O O O O O Hf Hf Hf O Hf O Hf O O O O O O Hf O O O O O Hf O Hf Ca Ca O Pb Ca Pb O Pb O O O O O Ca Pb O", "tags": "1110111010001000001010101001111100010000111001100100101001011110011001011121111112121222212121211222122211121122221211122121211222111122222211211111111111111111", "positions_angstrom": [[0.52, 1.357, 10.486], [8.189, 1.079, 9.132], [1.78, 5.607, 9.43], [2.651, 1.291, 7.133], [1.706, 0.333, 10.0], [6.825, 9.684, 12.171], [2.866, 8.053, 12.286], [8.625, 1.405, 6.024], [7.347, 5.112, 13.731], [2.862, 2.906, 7.064], [1.826, 6.92, 8.417], [10.411, 3.842, 5.974], [2.901, 6.44, 12.086], [6.499, 3.457, 7.297], [7.624, 4.631, 7.341], [4.256, 3.054, 6.142], [7.015, 5.874, 6.517], [8.949, 10.359, 5.601], [3.772, 8.585, 13.526], [7.37, 8.236, 5.476], [8.715, 4.858, 14.565], [3.783, 0.12, 7.171], [2.22, 4.041, 9.743], [3.461, 9.398, 6.14], [7.424, 8.284, 11.725], [7.291, 8.768, 8.682], [8.755, 1.414, 7.667], [6.48, 7.011, 12.183], [6.405, 5.424, 12.457], [7.92, 3.993, 10.265], [4.916, 5.056, 12.956], [3.425, 4.922, 12.411], [2.096, 7.242, 5.27], [6.136, 8.044, 7.792], [7.091, 1.838, 5.538], [3.47, 0.878, 18.034], [9.135, 4.276, 6.887], [0.604, 6.722, 5.758], [6.324, 7.329, 6.328], [3.176, 3.6, 8.522], [0.595, 8.316, 17.83], [8.447, 5.452, 16.049], [7.585, 2.407, 9.857], [7.843, 4.937, 8.905], [9.776, 2.42, 5.392], [7.522, 8.054, 10.089], [1.609, 8.309, 9.221], [1.421, 3.504, 6.557], [3.222, 7.095, 7.593], [9.244, 4.209, 11.142], [3.409, 7.758, 6.115], [8.639, 8.682, 7.723], [3.016, 2.57, 14.296], [4.869, 7.239, 5.606], [3.364, 8.972, 11.003], [10.0, 7.893, 5.493], [8.78, 8.806, 6.074], [0.35, 1.267, 12.066], [7.026, 10.352, 8.93], [6.654, 4.496, 11.173], [8.779, 2.102, 15.838], [3.916, 1.608, 13.383], [1.062, 2.884, 10.002], [5.224, 0.85, 6.946], [3.758, 9.966, 8.632], [10.02, 5.359, 13.775], [3.177, 4.101, 11.041], [0.204, 5.249, 5.137], [0.657, 6.54, 7.375], [2.577, 9.542, 9.666], [5.748, 2.313, 6.425], [9.609, 0.759, 9.886], [2.617, 4.051, 13.517], [6.267, 2.39, 20.122], [7.918, 2.46, 23.857], [8.828, 0.084, 18.544], [9.884, 9.646, 16.717], [3.21, 5.884, 17.398], [4.758, 7.681, 19.752], [0.79, 0.433, 17.875], [2.709, 6.595, 15.632], [2.668, 5.964, 23.851], [7.619, 2.004, 18.519], [10.36, 2.462, 23.8], [1.061, 5.932, 20.17], [7.92, 5.958, 23.852], [2.661, 9.463, 23.855], [10.313, 7.715, 21.843], [9.064, 7.712, 23.43], [1.903, 4.418, 17.856], [6.478, 9.459, 22.33], [1.269, 2.41, 20.141], [9.065, 0.709, 23.432], [5.044, 5.213, 17.465], [7.591, 4.206, 22.04], [0.941, 9.502, 20.156], [8.134, 8.722, 16.714], [3.812, 0.711, 23.43], [5.064, 0.71, 21.845], [7.593, 0.707, 22.044], [2.404, 9.596, 18.24], [5.064, 7.709, 21.843], [3.812, 7.712, 23.427], [3.814, 4.212, 23.432], [10.397, 0.945, 19.711], [3.134, 7.642, 18.363], [9.419, 0.688, 15.368], [1.228, 5.964, 22.324], [2.193, 8.338, 14.944], [5.859, 7.878, 18.059], [6.478, 5.958, 22.329], [7.592, 7.711, 22.042], [5.064, 4.21, 21.847], [10.315, 0.711, 21.844], [8.727, 7.732, 19.341], [10.361, 5.964, 23.797], [2.271, 4.177, 19.806], [1.507, 2.116, 14.683], [2.903, 9.552, 16.265], [2.342, 7.715, 22.036], [2.343, 0.714, 22.039], [3.756, 9.578, 19.829], [6.477, 2.457, 22.33], [5.512, 4.388, 19.447], [1.225, 9.464, 22.325], [9.06, 2.334, 19.824], [4.694, 0.94, 19.674], [10.356, 9.464, 23.8], [1.228, 2.463, 22.327], [2.667, 2.463, 23.856], [7.217, 3.993, 18.371], [6.16, 0.497, 18.345], [6.203, 6.088, 20.222], [3.9, 2.972, 19.576], [5.103, 9.459, 23.798], [9.065, 4.208, 23.428], [5.109, 2.459, 23.804], [5.11, 5.963, 23.803], [7.913, 9.46, 23.863], [2.343, 4.213, 22.04], [3.738, 5.61, 19.658], [7.401, 9.054, 18.626], [10.314, 4.209, 21.842], [0.115, 7.672, 19.693], [0.278, 3.216, 13.115], [1.784, 2.267, 16.919], [9.554, 2.692, 17.165], [4.973, 0.847, 16.084], [4.82, 10.428, 12.374], [10.242, 6.372, 11.744], [1.387, 8.404, 12.819], [9.252, 4.802, 18.118], [8.926, 3.196, 14.613], [8.922, 8.1, 12.322], [6.264, 9.247, 20.276], [3.76, 2.756, 15.748], [0.286, 8.883, 15.135], [10.038, 9.928, 13.236], [6.434, 6.741, 16.125], [7.275, 1.908, 16.395]]}, "structure_after_r2SCAN": {"cell_angstrom": [10.5, 10.5, 29.0], "elements": "Si Si O O O O Si Si O Si Si Si O O Si O O O O O Si Si Si O Si Si O O Si Si O Si O O O O O Si Si O O O O O O O O O O O Si O Si O O O Si O O O Si O O O O O O O O Si Si O O O O O Hf Hf Hf O O O Hf O O O O O Hf O Hf O Hf O O O O Hf O O Hf O Hf Hf Hf O O Hf Hf O Hf O O O O O Hf O O O O O Hf Hf Hf O Hf O Hf O O O O O O Hf O O O O O Hf O Hf Ca Ca O Pb Ca Pb O Pb O O O O O Ca Pb O", "tags": "1110111010001000001010101001111100010000111001100100101001011110011001011121111112121222212121211222122211121122221211122121211222111122222211211111111111111111", "positions_angstrom": [[0.477, 1.398, 10.466], [8.155, 1.095, 9.13], [1.76, 5.618, 9.415], [2.651, 1.291, 7.133], [1.654, 0.37, 9.953], [6.506, 9.761, 12.016], [2.662, 8.126, 12.319], [8.625, 1.405, 6.024], [7.188, 5.371, 13.669], [2.862, 2.906, 7.064], [1.826, 6.92, 8.417], [10.411, 3.842, 5.974], [2.751, 6.522, 12.082], [6.499, 3.457, 7.297], [7.624, 4.631, 7.341], [4.256, 3.054, 6.142], [7.015, 5.874, 6.517], [8.949, 10.359, 5.601], [3.508, 8.708, 13.579], [7.37, 8.236, 5.476], [8.508, 5.081, 14.558], [3.783, 0.12, 7.171], [2.174, 4.051, 9.715], [3.461, 9.398, 6.14], [7.191, 8.37, 11.697], [7.291, 8.768, 8.682], [8.755, 1.414, 7.667], [6.201, 7.092, 12.022], [6.23, 5.519, 12.384], [7.866, 4.01, 10.278], [4.768, 5.079, 12.907], [3.26, 4.997, 12.4], [2.096, 7.242, 5.27], [6.136, 8.044, 7.792], [7.091, 1.838, 5.538], [3.138, 1.129, 18.065], [9.135, 4.276, 6.887], [0.604, 6.722, 5.758], [6.324, 7.329, 6.328], [3.176, 3.6, 8.522], [0.281, 8.549, 17.869], [8.216, 5.695, 16.027], [7.539, 2.429, 9.834], [7.843, 4.937, 8.905], [9.776, 2.42, 5.392], [7.547, 8.082, 10.098], [1.593, 8.333, 9.176], [1.421, 3.504, 6.557], [3.222, 7.095, 7.593], [9.172, 4.193, 11.181], [3.409, 7.758, 6.115], [8.639, 8.682, 7.723], [2.709, 2.738, 14.347], [4.869, 7.239, 5.606], [3.22, 9.035, 11.049], [10.0, 7.893, 5.493], [8.78, 8.806, 6.074], [0.305, 1.357, 12.046], [7.026, 10.352, 8.93], [6.585, 4.544, 11.154], [8.529, 2.349, 15.863], [3.603, 1.706, 13.502], [1.001, 2.906, 9.919], [5.224, 0.85, 6.946], [3.758, 9.966, 8.632], [9.844, 5.539, 13.784], [3.073, 4.136, 11.045], [0.204, 5.249, 5.137], [0.657, 6.54, 7.375], [2.538, 9.577, 9.652], [5.748, 2.313, 6.425], [9.558, 0.771, 9.908], [2.394, 4.19, 13.499], [5.947, 2.642, 20.157], [7.563, 2.713, 23.899], [8.511, 0.348, 18.553], [9.593, 9.873, 16.74], [2.9, 6.114, 17.459], [4.452, 7.935, 19.788], [0.474, 0.658, 17.894], [2.364, 6.794, 15.69], [2.313, 6.217, 23.893], [7.295, 2.26, 18.56], [10.005, 2.716, 23.842], [0.742, 6.184, 20.209], [7.565, 6.211, 23.894], [2.307, 9.716, 23.896], [9.959, 7.968, 21.885], [8.71, 7.965, 23.472], [1.586, 4.658, 17.915], [6.123, 9.712, 22.372], [0.948, 2.649, 20.175], [8.711, 0.962, 23.474], [4.736, 5.457, 17.503], [7.236, 4.459, 22.082], [0.609, 9.753, 20.192], [7.844, 8.942, 16.743], [3.457, 0.964, 23.472], [4.709, 0.963, 21.887], [7.238, 0.96, 22.086], [2.1, 9.833, 18.277], [4.71, 7.962, 21.885], [3.457, 7.966, 23.469], [3.459, 4.465, 23.473], [10.082, 1.191, 19.742], [2.837, 7.884, 18.404], [9.125, 0.915, 15.387], [0.874, 6.218, 22.366], [1.922, 8.531, 14.984], [5.556, 8.132, 18.082], [6.123, 6.212, 22.371], [7.237, 7.964, 22.084], [4.709, 4.463, 21.889], [9.96, 0.964, 21.886], [8.409, 8.01, 19.388], [10.006, 6.217, 23.839], [1.952, 4.423, 19.864], [1.185, 2.33, 14.706], [2.639, 9.741, 16.297], [1.987, 7.968, 22.078], [1.988, 0.967, 22.08], [3.437, 9.835, 19.861], [6.122, 2.71, 22.372], [5.203, 4.64, 19.476], [0.871, 9.717, 22.366], [8.757, 2.594, 19.829], [4.361, 1.2, 19.713], [10.001, 9.717, 23.841], [0.874, 2.716, 22.368], [2.312, 2.716, 23.898], [6.927, 4.253, 18.403], [5.829, 0.756, 18.379], [5.872, 6.34, 20.258], [3.586, 3.221, 19.611], [4.748, 9.712, 23.839], [8.71, 4.461, 23.469], [4.754, 2.712, 23.846], [4.756, 6.216, 23.845], [7.558, 9.713, 23.904], [1.988, 4.466, 22.082], [3.42, 5.847, 19.682], [7.088, 9.317, 18.65], [9.96, 4.462, 21.883], [-0.214, 7.921, 19.74], [-0.003, 3.353, 13.058], [1.422, 2.527, 16.958], [9.357, 2.964, 17.144], [4.642, 1.085, 16.145], [4.561, 10.548, 12.49], [10.014, 6.595, 11.797], [1.145, 8.455, 12.781], [8.986, 5.046, 18.118], [8.657, 3.417, 14.609], [8.619, 8.237, 12.471], [5.95, 9.495, 20.304], [3.43, 2.982, 15.796], [0.027, 9.128, 15.14], [9.818, 10.097, 13.235], [6.19, 6.989, 16.163], [7.031, 2.18, 16.444]]}, "run_times": ["melt and quench of 2 cells with the learned potential PET-MAD, 64 runs (160 atoms): 2,418 to 5,605 s each on 4 vCPUs (AMD EPYC, Intel Xeon).", "r²SCAN relaxation, 128 runs (160 atoms): 101 to 1,026 s each on 16 vCPUs (AMD EPYC, Intel Xeon).", "HSE06 single point, 4 runs (160 atoms): 413 to 654 s each on 16 vCPUs (AMD EPYC)."]}